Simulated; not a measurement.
{"series": "Responses to fields and strains: AlN with n Ca on cation sites and n Zr on cation sites, in a cell of 48 formula units, as a film at -3% strain", "what_changes": "the number n", "about": "These values are gathered from the members' own records, and the series may have further members that aren't given here. A pair of members is compared in the methods that have both. The methods disagree on it if two put it in opposite orders, each by more than any stated margin, and it's otherwise too close to tell if one is within that margin. Signs are counted likewise. A percentage is null where the mean size is within the margin. Agreement between methods doesn't show that they're right.", "quantities": [{"quantity": "the wurtzite phase's static permittivity along c", "methods_and_checks": ["DFT, for one domain at 0 K, from structures that the learned potential PET-MAD proposed. Each functional has its own relaxations. Against measurements, the static permittivity of stress-free cells in r²SCAN+rVV10 had errors of −35 to +15% (9 values) in AlN and its alloys."], "members": [{"member": "n = 0 (Al48N48)", "r²SCAN+rVV10": 8.66, "r²SCAN": 8.69, "PBEsol": 9.24, "LDA": 9.0}, {"member": "n = 4 (Al40Ca4Zr4N48)", "r²SCAN+rVV10": 10.59, "r²SCAN": 10.64, "PBEsol": 11.32, "LDA": 11.06}, {"member": "n = 8 (Al32Ca8Zr8N48)", "r²SCAN+rVV10": 11.97, "r²SCAN": 12.05, "PBEsol": 12.69, "LDA": 12.42}], "agreement": {"margin": 0.05, "all methods": {"on_each_member's_sign": {"agree": 3, "disagree": 0}, "on_each_pair's_order": {"agree": 3, "disagree": 0}}, "r²SCAN against r²SCAN+rVV10": {"on_each_member's_sign": {"agree": 3, "disagree": 0}, "on_each_pair's_order": {"agree": 3, "disagree": 0}, "mean_difference": 0.0533, "mean_absolute_difference_as_percent_of_the_mean_size": 0.5, "mean_absolute_difference_in_changes_between_members_as_percent_of_their_mean_size": 1.5}, "PBEsol against r²SCAN+rVV10": {"on_each_member's_sign": {"agree": 3, "disagree": 0}, "on_each_pair's_order": {"agree": 3, "disagree": 0}, "mean_difference": 0.677, "mean_absolute_difference_as_percent_of_the_mean_size": 6.5, "mean_absolute_difference_in_changes_between_members_as_percent_of_their_mean_size": 4.5}, "LDA against r²SCAN+rVV10": {"on_each_member's_sign": {"agree": 3, "disagree": 0}, "on_each_pair's_order": {"agree": 3, "disagree": 0}, "mean_difference": 0.42, "mean_absolute_difference_as_percent_of_the_mean_size": 4.0, "mean_absolute_difference_in_changes_between_members_as_percent_of_their_mean_size": 3.9}}}, {"quantity": "the wurtzite phase's e33, in C/m²", "methods_and_checks": ["DFT, for one domain at 0 K, from structures that the learned potential PET-MAD proposed. Each functional has its own relaxations. Against measurements, the constants e of stress-free cells in r²SCAN+rVV10 had errors of −13 to +24% (14 values) in AlN and its alloys."], "members": [{"member": "n = 0 (Al48N48)", "r²SCAN+rVV10": 1.03, "r²SCAN": 0.98, "PBEsol": 1.08, "LDA": 1.14}, {"member": "n = 4 (Al40Ca4Zr4N48)", "r²SCAN+rVV10": 1.06, "r²SCAN": 1.01, "PBEsol": 1.12, "LDA": 1.19}, {"member": "n = 8 (Al32Ca8Zr8N48)", "r²SCAN+rVV10": 1.1, "r²SCAN": 1.01, "PBEsol": 1.15, "LDA": 1.26}], "agreement": {"margin": 0.015, "all methods": {"on_each_member's_sign": {"agree": 3, "disagree": 0}, "on_each_pair's_order": {"agree": 2, "disagree": 0, "too_close_to_tell": 1}}, "r²SCAN against r²SCAN+rVV10": {"on_each_member's_sign": {"agree": 3, "disagree": 0}, "on_each_pair's_order": {"agree": 2, "disagree": 0, "too_close_to_tell": 1}, "mean_difference": -0.0633, "mean_absolute_difference_as_percent_of_the_mean_size": 6.0, "mean_absolute_difference_in_changes_between_members_as_percent_of_their_mean_size": 57.1}, "PBEsol against r²SCAN+rVV10": {"on_each_member's_sign": {"agree": 3, "disagree": 0}, "on_each_pair's_order": {"agree": 3, "disagree": 0}, "mean_difference": 0.0533, "mean_absolute_difference_as_percent_of_the_mean_size": 5.0, "mean_absolute_difference_in_changes_between_members_as_percent_of_their_mean_size": 14.3}, "LDA against r²SCAN+rVV10": {"on_each_member's_sign": {"agree": 3, "disagree": 0}, "on_each_pair's_order": {"agree": 3, "disagree": 0}, "mean_difference": 0.133, "mean_absolute_difference_as_percent_of_the_mean_size": 12.5, "mean_absolute_difference_in_changes_between_members_as_percent_of_their_mean_size": 71.4}}}, {"quantity": "the wurtzite phase's d33 with its plane clamped, in pm/V", "methods_and_checks": ["DFT, for one domain at 0 K, from structures that the learned potential PET-MAD proposed. Each functional has its own relaxations. Against measurements, the constants d of stress-free cells in r²SCAN+rVV10 had errors of −22 to +28% (9 values) in AlN and its alloys."], "members": [{"member": "n = 0 (Al48N48)", "r²SCAN+rVV10": 2.17, "r²SCAN": 2.08, "PBEsol": 2.45, "LDA": 2.47}, {"member": "n = 4 (Al40Ca4Zr4N48)", "r²SCAN+rVV10": 2.93, "r²SCAN": 2.82, "PBEsol": 3.34, "LDA": 3.4}, {"member": "n = 8 (Al32Ca8Zr8N48)", "r²SCAN+rVV10": 3.86, "r²SCAN": 3.58, "PBEsol": 4.32, "LDA": 4.54}], "agreement": {"margin": 0.05, "all methods": {"on_each_member's_sign": {"agree": 3, "disagree": 0}, "on_each_pair's_order": {"agree": 3, "disagree": 0}}, "r²SCAN against r²SCAN+rVV10": {"on_each_member's_sign": {"agree": 3, "disagree": 0}, "on_each_pair's_order": {"agree": 3, "disagree": 0}, "mean_difference": -0.16, "mean_absolute_difference_as_percent_of_the_mean_size": 5.4, "mean_absolute_difference_in_changes_between_members_as_percent_of_their_mean_size": 11.2}, "PBEsol against r²SCAN+rVV10": {"on_each_member's_sign": {"agree": 3, "disagree": 0}, "on_each_pair's_order": {"agree": 3, "disagree": 0}, "mean_difference": 0.383, "mean_absolute_difference_as_percent_of_the_mean_size": 12.8, "mean_absolute_difference_in_changes_between_members_as_percent_of_their_mean_size": 10.7}, "LDA against r²SCAN+rVV10": {"on_each_member's_sign": {"agree": 3, "disagree": 0}, "on_each_pair's_order": {"agree": 3, "disagree": 0}, "mean_difference": 0.483, "mean_absolute_difference_as_percent_of_the_mean_size": 16.2, "mean_absolute_difference_in_changes_between_members_as_percent_of_their_mean_size": 22.5}}}, {"quantity": "the wurtzite phase's thickness coupling kt², in %", "methods_and_checks": ["DFT, for one domain at 0 K, from structures that the learned potential PET-MAD proposed. Each functional has its own relaxations. Against measurements, the coupling of stress-free cells in r²SCAN+rVV10 had errors of −4 to +94% (7 values) in AlN and its alloys."], "members": [{"member": "n = 0 (Al48N48)", "r²SCAN+rVV10": 2.8, "r²SCAN": 2.6, "PBEsol": 3.1, "LDA": 3.4}, {"member": "n = 4 (Al40Ca4Zr4N48)", "r²SCAN+rVV10": 3.2, "r²SCAN": 2.9, "PBEsol": 3.6, "LDA": 4.0}, {"member": "n = 8 (Al32Ca8Zr8N48)", "r²SCAN+rVV10": 3.8, "r²SCAN": 3.3, "PBEsol": 4.2, "LDA": 4.9}], "agreement": {"margin": 0.15, "all methods": {"on_each_member's_sign": {"agree": 3, "disagree": 0}, "on_each_pair's_order": {"agree": 3, "disagree": 0}}, "r²SCAN against r²SCAN+rVV10": {"on_each_member's_sign": {"agree": 3, "disagree": 0}, "on_each_pair's_order": {"agree": 3, "disagree": 0}, "mean_difference": -0.333, "mean_absolute_difference_as_percent_of_the_mean_size": 10.2, "mean_absolute_difference_in_changes_between_members_as_percent_of_their_mean_size": 30.0}, "PBEsol against r²SCAN+rVV10": {"on_each_member's_sign": {"agree": 3, "disagree": 0}, "on_each_pair's_order": {"agree": 3, "disagree": 0}, "mean_difference": 0.367, "mean_absolute_difference_as_percent_of_the_mean_size": 11.2, "mean_absolute_difference_in_changes_between_members_as_percent_of_their_mean_size": 10.0}, "LDA against r²SCAN+rVV10": {"on_each_member's_sign": {"agree": 3, "disagree": 0}, "on_each_pair's_order": {"agree": 3, "disagree": 0}, "mean_difference": 0.833, "mean_absolute_difference_as_percent_of_the_mean_size": 25.5, "mean_absolute_difference_in_changes_between_members_as_percent_of_their_mean_size": 50.0}}}, {"quantity": "the wurtzite phase's C33, in GPa", "methods_and_checks": ["DFT, for one domain at 0 K, from structures that the learned potential PET-MAD proposed. Each functional has its own relaxations. Against measurements, the stiffness of stress-free cells in r²SCAN+rVV10 had errors of −16 to +14% (19 values) in AlN and its alloys."], "members": [{"member": "n = 0 (Al48N48)", "r²SCAN+rVV10": 475.0, "r²SCAN": 473.0, "PBEsol": 441.0, "LDA": 463.0}, {"member": "n = 4 (Al40Ca4Zr4N48)", "r²SCAN+rVV10": 361.0, "r²SCAN": 360.0, "PBEsol": 336.0, "LDA": 351.0}, {"member": "n = 8 (Al32Ca8Zr8N48)", "r²SCAN+rVV10": 284.0, "r²SCAN": 283.0, "PBEsol": 266.0, "LDA": 277.0}], "agreement": {"margin": 1.5, "all methods": {"on_each_member's_sign": {"agree": 3, "disagree": 0}, "on_each_pair's_order": {"agree": 3, "disagree": 0}}, "r²SCAN against r²SCAN+rVV10": {"on_each_member's_sign": {"agree": 3, "disagree": 0}, "on_each_pair's_order": {"agree": 3, "disagree": 0}, "mean_difference": -1.33, "mean_absolute_difference_as_percent_of_the_mean_size": 0.4, "mean_absolute_difference_in_changes_between_members_as_percent_of_their_mean_size": 0.5}, "PBEsol against r²SCAN+rVV10": {"on_each_member's_sign": {"agree": 3, "disagree": 0}, "on_each_pair's_order": {"agree": 3, "disagree": 0}, "mean_difference": -25.7, "mean_absolute_difference_as_percent_of_the_mean_size": 6.9, "mean_absolute_difference_in_changes_between_members_as_percent_of_their_mean_size": 8.4}, "LDA against r²SCAN+rVV10": {"on_each_member's_sign": {"agree": 3, "disagree": 0}, "on_each_pair's_order": {"agree": 3, "disagree": 0}, "mean_difference": -9.67, "mean_absolute_difference_as_percent_of_the_mean_size": 2.6, "mean_absolute_difference_in_changes_between_members_as_percent_of_their_mean_size": 2.6}}}]}